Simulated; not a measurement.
{"formula": "PtBiSb", "space_group": "P2_13", "property": "relaxed structure and formation energy", "method": {"name": "r²SCAN", "program": "dft", "known_error": "On compounds other than oxides and halides in our tests, it missed measured formation enthalpies by 0.06 eV per atom and volumes by 1.6% on average. Its competing phases and elements may have used any of our builds. Put on one zero, their energies agreed within 0.13 meV per atom in nine of ten, but about one magnetic run in fifty ended in another state."}, "notes": ["A learned potential took the relaxation's first steps, and DFT finished it. No distortion of lower symmetry was looked for, except any that an order of spins or orbitals brings, so the crystal may be unstable against one.", "The hull is built from a list of measured and predicted phases of these elements, in the same method. Most of those were relaxed by a learned potential and then loosely by DFT, which in a few left the potential's cell as it was.", "In our tests the cohesive energies of 22 transition metals missed by 0.4 eV per atom on average, and a compound carries its elements' errors in proportion.", "Without spin–orbit coupling, which lowers free atoms of Tl, Pb, Bi and Po, the cohesive energy is too high.", "The states at the Fermi level are averaged over about 0.1 eV.", "The formation energy is relative to fcc Pt, rhombohedral Bi and rhombohedral Sb.", "Our list of phases has no other structure of this formula, so none was compared.", "The relaxed crystal is itself among the listed phases, one from the Materials Project."], "values": {"formation_energy_eV_per_atom": -0.391, "energy_above_hull_meV_per_atom": 12, "cohesive_energy_eV_per_atom": 3.89, "band_gap_eV": 0.0, "states_at_fermi_level_per_eV_per_atom": 0.18, "unenhanced_sommerfeld_coefficient_mJ_per_K2_per_mol_of_atoms": 0.43, "density_g_per_cm3": 11.94, "volume_Å3_per_atom": 24.38, "magnetic_order": "none", "formation_energy_with_spin_orbit_eV_per_atom": -0.341, "band_gap_with_spin_orbit_eV": 0.0, "states_at_fermi_level_with_spin_orbit_per_eV_per_atom": 0.14, "dimensions_of_bonding": 3, "is_polar": false, "nearest_neighbours_Å": {"Pt–Sb": 2.69, "Pt–Bi": 2.81}, "neighbours": {"Pt": "3 Sb at 2.69 Å and 3 Bi at 2.81 Å", "Bi": "3 Pt at 2.81 Å and 1 Sb at 2.92 Å", "Sb": "3 Pt at 2.69 Å and 1 Bi at 2.92 Å"}, "lowest_mixture_of_other_formulas": [{"formula": "PtBi2", "space_group": "Pbca", "share_of_atoms": 0.5, "formation_energy_eV_per_atom": -0.276, "structure_is_from": "the Materials Project"}, {"formula": "PtSb2", "space_group": "Pa-3", "share_of_atoms": 0.5, "formation_energy_eV_per_atom": -0.53, "structure_is_from": "the Materials Project"}], "energy_above_that_mixture_meV_per_atom": 12}, "structure": {"cell": {"a": 6.638}, "sites": [["Pt", "4a", 0.2597, 0.2597, 0.2597], ["Bi", "4a", 0.6224, 0.6224, 0.6224], ["Sb", "4a", 0.8759, 0.8759, 0.8759]], "relaxed_in": "r²SCAN", "before_relaxation": {"source": "a calculated one from the Materials Project", "space_group": "P2_13", "cell": {"a": 6.637}, "sites": [["Pt", "4a", 0.2594, 0.2594, 0.2594], ["Bi", "4a", 0.6223, 0.6223, 0.6223], ["Sb", "4a", 0.8764, 0.8764, 0.8764]]}}, "notes_on_the_results": {"notes": ["The values with spin–orbit coupling rest on a further run, with no atom moved. All the others leave it out. In our tests on four compounds of Pb, formation energies lay 0.12 eV per atom below measured enthalpies on average without the coupling, and 0.03 below with it. The coupling's change in the states at the Fermi level is only rough, above all near a band's edge, since its tetrahedra aren't corrected for the bands' curvature. The states vary steeply with energy near the Fermi level, so their average can be far from the density at that level itself.", "No lower state came from starting with parallel spins.", "It has no gap, as the valence and conduction bands overlap, by at least 0.46 eV.", "With spin–orbit coupling it has no gap, as the valence and conduction bands overlap by at least 0.37 eV. Without it there is none, as they overlap by at least 0.46 eV. The two overlaps come from different k-points, so a change in them needn't all be the coupling's."]}, "run_times": {"relaxation_and_ground_state": ["r²SCAN single point, 5 runs (12 atoms): from 12 s (32 k-points, spin-polarised) to 55 s (432 k-points) on 4 vCPUs (Intel Xeon), summing to 1.9 min.", "r²SCAN relaxation (12 atoms, 128 k-points, 5 steps): 14 s on 4 vCPUs (AMD EPYC 9R45).", "r²SCAN single point with band energies, 3 runs (12 atoms, 250 k-points): from 28 s (bands at 19 k-points) to 91 s (bands at 58 k-points) on 4 vCPUs (Intel Xeon), summing to 2.5 min.", "r²SCAN single point with band energies (12 atoms, 250 k-points, bands at 163 k-points): 20 s on 16 vCPUs (AMD EPYC).", "r²SCAN single point with density of states (12 atoms, 54 k-points, 432-point k-mesh for the density of states): 12 s on 4 vCPUs (AMD EPYC).", "r²SCAN+SOC single point with density of states (12 atoms, 54 k-points, 432-point k-mesh for the density of states): 39 s on 4 vCPUs (AMD EPYC).", "r²SCAN+SOC single point with band energies (12 atoms, 54 k-points, bands at 12 k-points): 2.1 min on 4 vCPUs (AMD EPYC 7R43).", "Together these used 36 vCPU-minutes."]}}